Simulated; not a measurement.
{"formula": "Sc5MnIr6", "space_group": "Immm", "property": "Bader charges", "method": {"name": "r²SCAN, with Bader's analysis of the density", "program": "our DFT code", "known_error": "In our tests on over 100 crystals, our DFT code's and VASP's mean charges of an element differed by 0.01 e in the median, and by about 0.3 e at most, in perchlorates, where our DFT code's match a calculation with all the electrons."}, "notes": ["Sites are numbered by element in the order of the structure's list, and are given only where an element's atoms differ by 0.05 e or more.", "A Bader charge is not an oxidation state: in a salt it's usually smaller, and in an alloy it also counts how the atoms share the space.", "Our own script averages the atoms' charges, and gives any maximum of the density on a bond between two like atoms of a non-metal or metalloid to those atoms.", "Electrons between the atoms, as in an electride, count as an atom's unless the density has a maximum there.", "The values leave out spin–orbit coupling.", "The remaining notes are on the crystal's structure and ground state.", "r²SCAN can give a metal moments that are too large, or that the real one lacks, and can choose the wrong order."], "structure": {"cell": {"a": 4.5, "b": 6.387, "c": 13.487}, "sites": [["Sc", "2a", 0, 0, 0], ["Sc", "4i", 0, 0, 0.3376], ["Sc", "4j", 0.5, 0, 0.1674], ["Mn", "2d", 0.5, 0, 0.5], ["Ir", "4h", 0, 0.2496, 0.5], ["Ir", "8l", 0, 0.251, 0.1661]], "relaxed_in": "r²SCAN", "starting_structure": "a calculated one from the Alexandria database"}, "values": {"mean_charges_e": {"Sc": 1.63, "Mn": 0.89, "Ir": -1.5}, "charges_of_unlike_sites_e": {"Ir1": -1.47, "Ir2": -1.52}, "mean_basin_volumes_Å3": {"Sc": 9.3, "Mn": 10.8, "Ir": 22.8}}, "ground_state": {"method": "r²SCAN", "program": "our DFT code", "energy_above_hull_meV_per_atom": 20, "magnetic_order": "ferromagnetic"}, "run_times": {"this_property": ["Our DFT code, r²SCAN single point with Bader charges (12 atoms, 480 k-points, spin-polarised): 31 s on 16 vCPUs (Intel Xeon)."]}}